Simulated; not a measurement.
{"formula": "SrNi5Ge3", "space_group": "Cmcm", "property": "electric field gradients and quadrupole couplings", "method": {"name": "r²SCAN", "program": "our DFT code", "known_error": "In our tests on 74 crystals, 83 quadrupole couplings of various elements lay typically 10% from the measured ones, and within 25% four times in five, though small ones can be far off."}, "notes": ["The gradients are for atoms at rest. Vzz is the tensor's principal value of largest size. A coupling is the size of eQVzz/h, for the isotope's tabulated quadrupole moment Q (Stone, IAEA, INDC(NDS)-0833, 2021). A site's number counts its element's sites in the structure's order."], "caution": "Some of these results are doubtful; see the notes after them.", "values": {"sites": {"Sr": {"Vzz_1e21_V_per_m2": 1.46, "asymmetry": 0.06, "isotope": "87Sr", "quadrupole_coupling_size_MHz": 10.8, "highest_NQR_line_MHz": 1.8}, "Ni1": {"Vzz_1e21_V_per_m2": -2.85, "asymmetry": 0.11, "isotope": "61Ni", "quadrupole_coupling_size_MHz": 11.2, "highest_NQR_line_MHz": 5.6}, "Ni2": {"Vzz_1e21_V_per_m2": -1.52, "asymmetry": 0.03, "isotope": "61Ni", "quadrupole_coupling_size_MHz": 5.96, "highest_NQR_line_MHz": 2.98}, "Ni3": {"Vzz_1e21_V_per_m2": -2.7, "asymmetry": 0.61, "isotope": "61Ni", "quadrupole_coupling_size_MHz": 10.6, "highest_NQR_line_MHz": 5.61}, "Ge1": {"Vzz_1e21_V_per_m2": 7.23, "asymmetry": 0.98, "isotope": "73Ge", "quadrupole_coupling_size_MHz": 34.3, "highest_NQR_line_MHz": 5.24}, "Ge2": {"Vzz_1e21_V_per_m2": -3.77, "asymmetry": 0.26, "Vzz_axis": "at 19° to its shortest bond (to Ni)", "isotope": "73Ge", "quadrupole_coupling_size_MHz": 17.9, "highest_NQR_line_MHz": 2.96}}}, "structure": {"cell": {"a": 3.762, "b": 12.085, "c": 11.847}, "sites": [["Sr", "4c", 0, 0.1674, 0.25], ["Ni", "4a", 0, 0, 0], ["Ni", "8f", 0, 0.1921, 0.5641], ["Ni", "8f", 0, 0.4485, 0.1431], ["Ge", "4c", 0, 0.8947, 0.25], ["Ge", "8f", 0, 0.38, 0.5406]], "relaxed_in": "r²SCAN", "starting_structure": "a calculated one from the Alexandria database"}, "ground_state": {"method": "r²SCAN", "program": "our DFT code", "energy_above_hull_meV_per_atom": 0, "magnetic_order": "none"}, "notes_on_the_results": {"notes": ["By Löwdin's projections, Ge1's p orbital along the axis of Vzz holds 1.02 electrons, and the two across it 1.09 each on average; Ge2's p orbital along the axis of Vzz holds 1.07 electrons, and the two across it 1.06 each on average. These counts move charge from anions to cations, so they compare only between sites with like neighbours, and to about 0.03 electron. In our tests an imbalance of under 0.2 electron followed the gradient poorly.", "The gradient at Ni1, Ni2 and Ni3 is less sure than the known error says. In our repeats of gradients over 0.3 × 10²¹ V/m² that passed our other checks, our DFT code's and VASP's sizes differed by over a quarter at 17 of 48 sites of Ni and 12 of 44 of Ir, against 4% of all others.", "At Sr, Ni1, Ni2 and Ni3, a coarser mesh of k-points may change the gradient by up to a quarter, or by 0.04 × 10²¹ V/m² where it is small.", "Where the asymmetry is near 1, Vzz's sign and axis say little."]}, "run_times": {"this_property": ["Our DFT code, r²SCAN single point with electric field gradients, 2 runs (18 atoms): 23 s (324 k-points) and 38 s (768 k-points) on 16 vCPUs (AMD EPYC).", "Our DFT code, r²SCAN single point (18 atoms, 324 k-points): 44 s on 16 vCPUs (Intel Xeon).", "Together these used 28 vCPU-minutes."]}}